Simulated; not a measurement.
{"material": "amorphous SiO₂/largely crystalline HfO₂ with an oxide layer of 50% Ra and 50% Th", "family": "dipole layers between amorphous silica and largely crystalline hafnia", "design": {"dopant": "Ra", "codopant": "Th", "share": 50}, "added_cations_1e14_per_cm2": {"Ra": 3.63, "Th": 3.63}, "method": "Learned potentials made this structure. NEP89 quenched the two films, and PET-MAD relaxed them, and then, with every mass set to 25 u, melted the middle of the stack at 5000 K, held it at 3200 K for 4.5 ps, cooled it to 1400 K in 9 ps and then to 100 K, and relaxed it. r²SCAN at 500 eV (PAW, Γ point, dipole correction) then relaxed it for up to 12 steps, towards 0.12 eV/Å. Atoms tagged 0 stayed where the potentials put them, and those tagged 2 moved as one body. The undoped stacks' and crystalline oxides' values were calculated beforehand in the DFT code, with the same PAW files. A threshold shift is the vacuum step of a blank, which is the same stack with a layer of HfO₂, less this stack's.", "check_against_measurements": "This method missed its check: for six elements, differences between mean shifts were 0.32 V off, where 0.25 was allowed and predicting no change gives 0.44. That supports a large change's direction, and not its size. The other quantities are unchecked. No measured shift was compared for Ra. No measured shift was compared for Th.", "limits": "There is no silicon channel, gate metal or fixed charge, and the layer was put at the interface by hand. The potentials have no explicit long-range electrostatics. PET-MAD's energies favour large dipoles more than r²SCAN's do, so it probably exaggerates differences between layers. The slab's free faces can set its gap. The melt's height is fixed by an assumed volume for each oxide, which the added thickness mostly repeats.", "note": "This is one small glass. Its step scatters from glass to glass by 0.6 to 1.2 V, depending on the layer, so only the mean of many is a prediction. A state's shares are as the DFT code divides it among the atoms, and another division would give other shares.", "zero_of_the_shifts": "The blank only adds HfO₂ to HfO₂, which should shift nothing, yet its vacuum step lies 0.26 ± 0.05 V from that of the stack with no layer, for an unknown cause. So the zero of these shifts is unsure by about that much, and those from the blank were mostly more negative than the measured ones.", "threshold_shift_of_all_cells_V": {"mean": -0.759, "standard_error": 0.076, "cells": 128, "mean_from_the_stack_with_no_layer": -0.494}, "r2SCAN": {"vacuum_step_hafnia_less_silica_eV": -0.094, "slab_gap_eV": 3.887, "highest_filled_state_shares": {"Si": 0.0, "O": 0.96, "Hf": 0.04, "Th": 0.0, "Ra": 0.0}, "lowest_empty_state_shares": {"Si": 0.07, "O": 0.59, "Hf": 0.11, "Th": 0.17, "Ra": 0.06}, "threshold_shift_V": -1.685, "largest_force_left_eV_per_angstrom": 0.119, "dopants": {"Ra": {"effective_coordination_number": 7.34, "oxygen_bond_angstrom": 2.863, "share_of_its_oxygens_on_Si": 0.15, "share_of_its_oxygens_on_Hf": 0.85}, "Th": {"effective_coordination_number": 5.73, "oxygen_bond_angstrom": 2.339, "share_of_its_oxygens_on_Si": 0.48, "share_of_its_oxygens_on_Hf": 0.57}}, "Si_O_Si_bridges": 43, "oxygens_on_one_Si": 10, "O_O_bonds": 0}, "structure_from_the_learned_potentials": {"cell_angstrom": [10.5, 10.5, 30.0], "elements": "Si O O Si O O O O O O O O O O Si O O O O Si O Si O Si O O O Si O O Si O Si Si O O O O O Si O O Si Si Si Si Si O O O O O O Si Si O O O Si Si Si Si O O O O O O Si Si O O O O O Hf O O Hf Hf O O O Hf Hf O Hf O Hf O O Hf O O O O O O O O O O Hf Hf O Hf O Hf Hf Hf O O Hf O O O O O O O O Hf O O O O O O Hf O O Hf O Hf Hf O Hf O Hf Hf Hf O O O O O Th Th O O O Ra O Ra O Ra Th O O O Ra Th O O", "tags": "01100000110010110111111101010010011001101110101111100110110000110000011012222112121222122211122222122121112111112111221112112121122211112221212211111111111111111111", "positions_angstrom": [[5.218, 5.362, 8.093], [5.128, 1.795, 15.075], [8.766, 3.502, 9.397], [4.324, 3.213, 6.204], [1.137, 1.319, 6.02], [6.629, 0.207, 6.223], [0.399, 10.289, 8.174], [4.559, 6.758, 7.534], [2.94, 2.608, 10.195], [10.399, 1.119, 12.95], [2.836, 3.386, 5.562], [2.194, 7.564, 6.75], [0.85, 8.748, 10.289], [7.838, 1.337, 8.34], [1.511, 3.005, 9.501], [9.13, 6.017, 10.015], [4.456, 1.588, 6.333], [8.899, 8.691, 9.745], [4.55, 6.907, 11.768], [6.705, 1.829, 14.712], [5.505, 5.732, 9.651], [4.541, 9.691, 9.47], [4.066, 0.152, 10.649], [6.078, 2.907, 12.109], [0.028, 6.51, 5.602], [0.728, 9.12, 13.107], [10.154, 7.907, 7.755], [0.705, 8.183, 11.83], [5.563, 3.87, 5.328], [4.366, 4.037, 7.627], [1.441, 1.234, 13.567], [4.326, 9.26, 6.382], [7.028, 4.199, 6.03], [9.698, 4.79, 9.172], [9.671, 7.519, 11.992], [3.38, 8.829, 8.746], [7.637, 2.713, 6.238], [5.566, 8.536, 9.964], [4.553, 2.285, 12.192], [1.472, 2.885, 6.299], [9.746, 3.511, 12.327], [7.154, 7.13, 11.256], [5.639, 7.052, 10.593], [0.607, 7.782, 6.432], [9.96, 2.063, 11.637], [0.201, 0.11, 6.553], [8.681, 7.38, 10.696], [5.875, 4.31, 12.874], [3.654, 6.748, 14.143], [6.98, 1.974, 13.119], [2.429, 0.898, 12.352], [1.792, 2.91, 7.89], [9.182, 0.542, 6.242], [3.205, 6.42, 12.625], [7.908, 2.183, 9.74], [9.522, 5.233, 7.651], [6.56, 2.701, 10.548], [0.551, 2.042, 10.416], [10.381, 8.952, 8.987], [7.81, 1.194, 6.738], [5.103, 0.162, 6.774], [3.623, 8.076, 7.321], [0.743, 4.457, 9.602], [8.689, 1.357, 10.907], [5.194, 0.178, 8.382], [0.514, 9.245, 5.718], [6.644, 5.122, 7.325], [0.252, 3.848, 5.826], [9.777, 5.136, 6.064], [3.462, 1.508, 11.279], [7.393, 3.09, 15.588], [8.309, 4.967, 5.342], [1.356, 1.591, 18.108], [5.483, 8.417, 22.847], [5.484, 5.698, 22.663], [1.987, 6.953, 24.244], [1.986, 5.699, 22.663], [3.743, 9.426, 20.956], [9.077, 8.249, 20.526], [5.481, 1.697, 24.236], [5.801, 1.376, 20.348], [3.732, 0.404, 24.601], [2.094, 4.404, 18.78], [7.232, 9.535, 23.133], [0.234, 4.29, 23.15], [1.981, 3.172, 22.854], [1.423, 3.489, 17.207], [7.23, 2.845, 24.67], [8.98, 1.697, 24.238], [8.983, 3.176, 22.857], [7.248, 6.2, 17.345], [9.177, 4.87, 19.735], [9.092, 5.861, 15.224], [7.232, 8.099, 24.666], [1.977, 0.449, 22.649], [8.987, 5.704, 22.669], [8.98, 0.45, 22.65], [1.985, 8.419, 22.846], [10.132, 5.66, 18.112], [0.231, 2.844, 24.672], [5.482, 0.446, 22.648], [2.865, 4.85, 12.603], [3.733, 4.287, 23.143], [1.896, 5.48, 20.479], [0.224, 4.329, 20.888], [5.518, 9.964, 20.112], [3.735, 8.101, 24.665], [1.954, 8.605, 20.312], [6.561, 4.422, 16.988], [8.701, 1.917, 16.911], [8.235, 6.551, 20.056], [7.31, 9.258, 20.953], [5.484, 6.951, 24.245], [9.311, 8.748, 18.592], [6.082, 8.792, 18.577], [9.079, 1.454, 19.047], [7.23, 0.403, 24.605], [3.736, 5.656, 24.618], [10.209, 3.06, 16.057], [0.5, 7.164, 20.645], [3.561, 4.492, 21.048], [3.734, 9.536, 23.129], [7.582, 3.944, 20.722], [5.731, 3.681, 18.598], [7.234, 5.656, 24.623], [6.948, 1.075, 17.703], [8.984, 8.422, 22.855], [0.185, 9.738, 20.738], [10.484, 0.029, 18.691], [5.484, 3.172, 22.851], [0.241, 5.657, 24.626], [1.98, 1.697, 24.237], [1.675, 2.784, 13.955], [7.147, 2.429, 19.485], [6.632, 9.698, 16.921], [1.72, 4.894, 15.644], [0.235, 9.538, 23.131], [0.228, 0.403, 24.606], [8.986, 6.954, 24.251], [9.13, 6.977, 16.966], [7.233, 4.29, 23.148], [4.914, 9.522, 16.03], [3.731, 2.845, 24.666], [0.238, 8.1, 24.665], [1.886, 7.104, 11.986], [1.56, 0.342, 14.923], [9.89, 9.612, 14.815], [10.464, 4.458, 14.243], [3.126, 2.8, 16.486], [7.709, 0.642, 15.264], [1.751, 9.422, 18.519], [2.763, 7.217, 16.593], [0.192, 8.012, 16.026], [3.057, 2.026, 20.369], [2.946, 7.011, 19.626], [6.458, 6.69, 14.082], [3.788, 3.832, 14.385], [5.089, 5.031, 15.81], [9.856, 0.265, 16.766], [8.313, 3.652, 18.093], [5.529, 6.118, 20.044], [3.362, 0.6, 16.684], [7.972, 8.519, 15.924], [4.268, 0.302, 18.552]]}, "structure_after_r2SCAN": {"cell_angstrom": [10.5, 10.5, 30.0], "elements": "Si O O Si O O O O O O O O O O Si O O O O Si O Si O Si O O O Si O O Si O Si Si O O O O O Si O O Si Si Si Si Si O O O O O O Si Si O O O Si Si Si Si O O O O O O Si Si O O O O O Hf O O Hf Hf O O O Hf Hf O Hf O Hf O O Hf O O O O O O O O O O Hf Hf O Hf O Hf Hf Hf O O Hf O O O O O O O O Hf O O O O O O Hf O O Hf O Hf Hf O Hf O Hf Hf Hf O O O O O Th Th O O O Ra O Ra O Ra Th O O O Ra Th O O", "tags": "01100000110010110111111101010010011001101110101111100110110000110000011012222112121222122211122222122121112111112111221112112121122211112221212211111111111111111111", "positions_angstrom": [[5.218, 5.362, 8.093], [5.418, 1.808, 14.933], [8.895, 3.483, 9.347], [4.324, 3.213, 6.204], [1.137, 1.319, 6.02], [6.629, 0.207, 6.223], [0.399, 10.289, 8.174], [4.559, 6.758, 7.534], [3.05, 2.555, 10.089], [10.499, 1.203, 12.911], [2.836, 3.386, 5.562], [2.194, 7.564, 6.75], [0.905, 8.648, 10.204], [7.838, 1.337, 8.34], [1.592, 3.017, 9.502], [9.222, 6.03, 10.028], [4.456, 1.588, 6.333], [8.917, 8.712, 9.753], [4.527, 7.073, 11.618], [6.97, 1.882, 14.527], [5.542, 5.71, 9.638], [4.599, 9.648, 9.451], [4.231, 0.095, 10.675], [6.186, 2.979, 11.989], [0.028, 6.51, 5.602], [0.878, 9.246, 12.904], [10.154, 7.907, 7.755], [0.765, 8.174, 11.769], [5.563, 3.87, 5.328], [4.366, 4.037, 7.627], [1.581, 1.318, 13.44], [4.326, 9.26, 6.382], [7.028, 4.199, 6.03], [9.785, 4.802, 9.173], [9.704, 7.584, 11.994], [3.38, 8.829, 8.746], [7.637, 2.713, 6.238], [5.684, 8.49, 9.777], [4.683, 2.296, 12.094], [1.472, 2.885, 6.299], [9.797, 3.577, 12.215], [7.196, 7.134, 11.236], [5.703, 7.06, 10.533], [0.607, 7.782, 6.432], [10.023, 2.11, 11.599], [0.201, 0.11, 6.553], [8.722, 7.387, 10.7], [5.986, 4.382, 12.728], [3.765, 6.654, 14.003], [7.152, 2.042, 12.923], [2.512, 0.893, 12.209], [1.792, 2.91, 7.89], [9.182, 0.542, 6.242], [3.284, 6.406, 12.49], [7.991, 2.203, 9.706], [9.522, 5.233, 7.651], [6.638, 2.77, 10.424], [0.633, 2.061, 10.396], [10.381, 8.952, 8.987], [7.81, 1.194, 6.738], [5.103, 0.162, 6.774], [3.623, 8.076, 7.321], [0.841, 4.491, 9.59], [8.777, 1.361, 10.854], [5.194, 0.178, 8.382], [0.514, 9.245, 5.718], [6.644, 5.122, 7.325], [0.252, 3.848, 5.826], [9.777, 5.136, 6.064], [3.597, 1.494, 11.204], [7.706, 3.131, 15.351], [8.309, 4.967, 5.342], [1.707, 1.707, 17.954], [6.016, 8.523, 22.533], [6.017, 5.804, 22.348], [2.519, 7.058, 23.93], [2.518, 5.805, 22.348], [4.228, 9.581, 20.647], [9.592, 8.312, 20.263], [6.014, 1.803, 23.922], [6.184, 1.509, 20.088], [4.264, 0.51, 24.286], [2.537, 4.608, 18.408], [7.765, 9.641, 22.819], [0.766, 4.396, 22.836], [2.513, 3.278, 22.54], [1.737, 3.558, 16.976], [7.763, 2.95, 24.356], [9.513, 1.803, 23.924], [9.516, 3.281, 22.543], [7.49, 6.287, 17.187], [9.64, 4.918, 19.472], [9.216, 5.909, 15.077], [7.765, 8.205, 24.352], [2.509, 0.555, 22.335], [9.52, 5.809, 22.354], [9.513, 0.556, 22.335], [2.518, 8.525, 22.532], [10.51, 5.689, 17.795], [0.764, 2.95, 24.358], [6.014, 0.552, 22.334], [3.049, 4.832, 12.347], [4.266, 4.393, 22.829], [2.423, 5.593, 20.161], [0.742, 4.448, 20.582], [6.029, 10.085, 19.877], [4.268, 8.207, 24.351], [2.458, 8.744, 19.991], [6.905, 4.505, 16.727], [9.037, 2.008, 16.682], [8.762, 6.639, 19.715], [7.836, 9.374, 20.675], [6.017, 7.057, 23.931], [9.781, 8.848, 18.356], [6.568, 8.854, 18.384], [9.469, 1.601, 18.824], [7.763, 0.508, 24.291], [4.269, 5.762, 24.303], [10.517, 3.145, 15.838], [1.023, 7.295, 20.34], [4.064, 4.613, 20.731], [4.267, 9.641, 22.815], [8.031, 4.076, 20.48], [6.098, 3.783, 18.344], [7.767, 5.762, 24.309], [7.322, 1.188, 17.508], [9.517, 8.528, 22.541], [0.683, 9.854, 20.464], [10.857, 0.178, 18.487], [6.016, 3.277, 22.537], [0.774, 5.762, 24.312], [2.513, 1.803, 23.923], [1.847, 2.875, 13.712], [7.504, 2.586, 19.234], [6.822, 9.845, 16.729], [1.99, 4.916, 15.405], [0.768, 9.643, 22.817], [0.761, 0.508, 24.292], [9.519, 7.06, 23.937], [9.372, 7.045, 16.801], [7.766, 4.395, 22.834], [5.152, 9.423, 15.77], [4.264, 2.951, 24.352], [0.771, 8.206, 24.35], [1.847, 7.016, 12.016], [1.768, 0.416, 14.767], [10.065, 9.658, 14.674], [10.674, 4.589, 14.069], [3.348, 2.762, 16.188], [7.981, 0.681, 15.03], [2.197, 9.566, 18.189], [2.909, 7.135, 16.533], [0.402, 8.012, 15.781], [3.53, 2.142, 20.057], [3.444, 7.156, 19.327], [6.495, 7.02, 14.111], [4.007, 3.937, 14.222], [5.362, 5.084, 15.635], [10.198, 0.364, 16.568], [8.671, 3.752, 17.826], [6.061, 6.308, 19.757], [3.594, 0.536, 16.468], [8.188, 8.62, 15.801], [4.837, 0.335, 18.173]]}, "run_times": ["melt and quench of 2 cells with the learned potential PET-MAD, 64 runs (164 atoms): 2,146 to 8,077 s each on 4 vCPUs (AMD EPYC, Intel Xeon).", "r²SCAN relaxation, 128 runs (164 atoms): 296 to 2,464 s each on 16 vCPUs (AMD EPYC, Intel Xeon).", "HSE06 single point, 4 runs (164 atoms): 992 to 1,272 s each on 16 vCPUs (Intel Xeon)."]}